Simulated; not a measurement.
{"formula": "Y5.333In0.667WO12", "space_group": "R-3", "property": "random alloy", "of": {"alloy": "(Y1-xInx)6WO12", "x": 0.111}, "method": {"name": "r²SCAN on a special quasirandom cell of 114 atoms, at 0 K and without the entropy of mixing; the gap is HSE06's without spin–orbit coupling, self-consistent on one k-point, plus what a dense mesh adds in the end members, and with degenerate band edges averaged", "program": "The DFT code, and icet 4.0 for the arrangement"}, "notes": ["In our tests two codes' mixing energies differed by up to 1.3 meV per atom, which here would be 0.04 eV in the interaction parameter.", "The cell holds only 4 In atoms, so it is a rough stand-in for a random alloy.", "Coordinates of k are in the reciprocal axes of the conventional cell."], "caution": "Some of these results are doubtful; see the notes after them.", "values": {"band_gap_eV": 4.52, "band_gap_with_spin_orbit_eV": 4.43, "gap_type": null, "bowing_at_this_x_eV": null, "end_members_gaps_in_this_structure_eV": {"Y6WO12": 4.56, "In6WO12": 3.7}, "mixing_energy_meV_per_atom": 4.5, "interaction_parameter_eV_per_shared_site": 0.144, "formation_energy_eV_per_atom": -3.435, "density_g_per_cm3": 6.04, "volume_Å3_per_atom": 13.41, "volume_above_vegards_law_percent": 0.3}, "structure": {"cell": {"a": 9.751, "c": 9.283}, "sites": [[{"Y": 0.889, "In": 0.111}, "18f", 0.0412, 0.2537, 0.6447], ["W", "3a", 0, 0, 0], ["O", "18f", 0.03, 0.2233, 0.3997], ["O", "18f", 0.0367, 0.1819, 0.887]], "relaxed_in": "r²SCAN", "starting_structure": "one between the relaxed Y6WO12 and In6WO12, both begun in the structure of Y6WO12, which is a measured one from the Crystallography Open Database"}, "ground_state": {"method": "r²SCAN", "program": "dft", "energy_above_hull_meV_per_atom": 12}, "notes_on_the_results": {"notes": ["The valence top has only 46% of its weight near k = (0.47, −0.4, 0.17), unlike an end member's, so the gap counts as neither direct nor indirect. It may be narrower in a larger cell.", "The gap with spin–orbit coupling is HSE06's, less the 0.09 eV that the coupling takes from r²SCAN's gap in this cell.", "The bowing has no value, since a band edge is unlike the end members'. Taken as they stand, the gaps would give 0.39 eV.", "That figure is of the gap from near k = (0.47, −0.4, 0.17) to near k = (0.02, 0.92, 0.04), which is 4.56 eV in Y6WO12 and 4.54 in In6WO12.", "Among measured and predicted phases the hull is of Y6WO12 (R-3), In2O3 (Ia-3) and Y2WO6 (P2/c), and lies 7 meV per atom below the end members in this structure, from which the mixing energy is taken.", "The structure is the supercell's average, in Y6WO12's symmetry, and the atoms lie up to 0.32 Å from its sites. A learned potential took the relaxation's first steps, and DFT finished it.", "The formation energy is relative to hcp Y (ferromagnetic in r²SCAN, unlike the real metal; the moments lower that metal by about 40 meV per Y atom), tetragonal In, bcc W and O₂ molecules."], "on_the_method": {"known_error": "In our tests on 35 oxides of early transition metals to which it gave over 4 eV, HSE06's gap was always wider than the measured one, mostly an edge of absorption, by 1.0 eV on average."}}, "run_times": {"this_property": ["r²SCAN single point (19 atoms, 54 k-points, spin-polarised): 3 s on one H100 GPU.", "r²SCAN single point, 2 runs (19 atoms): 7 s (3×3×3 k-mesh) and 14 s (160 k-points) on 4 vCPUs.", "r²SCAN relaxation (19 atoms, 54 k-points, 5 steps): 10 s on 16 vCPUs (AMD EPYC).", "r²SCAN single point with band energies, 2 runs (19 atoms, 54 k-points): 7 s (bands at 63 k-points) and 8 s (bands at 53 k-points) on 16 vCPUs (AMD EPYC).", "r²SCAN single point with band energies (19 atoms, 54 k-points, bands at 15 k-points): 10 s on 4 vCPUs (AMD EPYC).", "r²SCAN+SOC single point with band energies (19 atoms, 3×3×3 k-mesh, bands at 12 k-points): 10 s on 16 vCPUs (AMD EPYC).", "The learned potential PET-MAD, first guess at the structure, which DFT may not use (19 atoms): 14 s on 4 vCPUs (Intel Xeon).", "r²SCAN single point, 5 runs (19 atoms): from 11 s (48 k-points) to 18 s (54 k-points, spin-polarised) on 4 vCPUs, summing to 70 s.", "r²SCAN relaxation, 2 runs: 7 s (19 atoms, 54 k-points, 4 steps) and 86 s (114 atoms, 2×2×2 k-mesh, 6 steps) on 16 vCPUs (AMD EPYC).", "r²SCAN relaxation, 2 runs (19 atoms): 9 s (28 k-points, 2 steps) and 19 s (54 k-points, 8 steps) on 4 vCPUs (AMD EPYC).", "r²SCAN single point with band energies, 2 runs: 9 s (19 atoms, 54 k-points, bands at 62 k-points) and 59 s (114 atoms, 1 k-point, bands at 13 k-points) on 16 vCPUs (AMD EPYC).", "r²SCAN single point with band energies, 3 runs (19 atoms, bands at 6 k-points): from 6 s (6 k-points) to 8 s (54 k-points) on 4 vCPUs (AMD EPYC), summing to 21 s.", "The learned potential PET-MAD, relaxations of the shaken end members, with the choice of their supercell (114 atoms): 49 s on 4 vCPUs (Intel Xeon).", "HSE06 single point with band energies, 4 runs (19 atoms, bands at 6 k-points): from 19 s (3×3×3 k-mesh) to 40 s (6 k-points) on 16 vCPUs (AMD EPYC), summing to 2.1 min.", "icet and the learned potential PET-MAD, search for a special quasirandom structure, and its relaxation to start DFT from (114 atoms): 1.7 min on 4 vCPUs (AMD EPYC).", "r²SCAN+SOC single point with band energies, 2 runs: 8 s (19 atoms, 6 k-points, bands at 6 k-points) and 94 s (114 atoms, 1 k-point, bands at 2 k-points) on 16 vCPUs (AMD EPYC).", "r²SCAN+SOC single point with band energies (19 atoms, 6 k-points, bands at 6 k-points): 19 s on 4 vCPUs (AMD EPYC).", "HSE06 single point with unfolded bands (114 atoms, 1 k-point, bands at 6 k-points): 43 min on 16 vCPUs (AMD EPYC).", "Together these used 14 vCPU-hours and 3 s of an H100.", "Of these, the runs added for a random alloy's supercell (methods run: r²SCAN, a learned potential, HSE06, r²SCAN+SOC) used 14 vCPU-hours and 3 s of an H100.", "A calculation may also rest on runs that weren't added for it.", "Its runs, timed or not, include those on its pure end members."]}}